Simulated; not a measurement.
{"formula": "Na3Ag3CoCl8", "space_group": "R-3m", "property": "effective masses", "method": {"name": "r²SCAN+U without spin–orbit coupling or phonons, as the bare bands' conductivity masses, averaged over each edge's carriers at 300 K", "program": "The DFT code and BoltzTraP2 26.3.1"}, "notes": ["A carrier's mass is the harmonic mean over directions.", "The distance to the next band is the least at one k-point, among the states within 0.1 eV of the edge.", "The masses are averaged over magnetic domains.", "The moments are held in their order, which a real crystal may have lost at 300 K. Another order, even of nearly the same energy, can halve or double a heavy mass.", "Values are capped at 50 mₑ. A heavier mass is only rough, and the interpolation's noise can make it far too light.", "These masses can depend strongly on the U, and with the same U two codes differed by a quarter in one of our tests. Real carriers in such a crystal may hop as small polarons, which are left out.", "The remaining notes are on the crystal's structure and ground state.", "In our tests on five chlorides and bromides, the gap in r²SCAN with a U was up to 1.5 eV too narrow.", "r²SCAN+U can choose the wrong magnetic order, or give one to a crystal that really has none."], "caution": "Some of these results are doubtful; see the notes after them.", "values": {"electron_mass_mₑ": "over 50", "electron_masses_by_direction_mₑ": {"in the ab plane": "over 50", "along c": "over 50"}, "electron_density_of_states_mass_mₑ": 20, "effective_density_of_conduction_states_at_300_K_per_cm3": 2.2e+21, "distance_to_the_next_conduction_band_of_its_spin_eV": 0.61, "hole_mass_mₑ": 3.9, "hole_masses_by_direction_mₑ": {"in the ab plane": 6.4, "along c": 2.2}, "hole_density_of_states_mass_mₑ": 7.9, "effective_density_of_valence_states_at_300_K_per_cm3": 5.6e+20, "distance_to_the_next_valence_band_of_its_spin_eV": 0.0}, "structure": {"cell": {"a": 7.9, "c": 18.893}, "sites": [["Na", "9d", 0.5, 0, 0.5], ["Ag", "9e", 0.5, 0, 0], ["Co", "3b", 0, 0, 0.5], ["Cl", "6c", 0, 0, 0.25], ["Cl", "18h", 0.1492, 0.8508, 0.5753]], "relaxed_in": "r²SCAN+U (U = 2.3 eV on Co)", "starting_structure": "a calculated one from the Alexandria database"}, "ground_state": {"method": "r²SCAN+U", "program": "dft", "energy_above_hull_meV_per_atom": 12, "magnetic_order": "antiferromagnetic", "kind_of_order_is_decided_in_this_method": false}, "notes_on_the_results": {"notes": ["Electrons: 580 mₑ in the ab plane and 640 along c, with a harmonic mean of 600. Their density-of-states mass, with all bands and valleys, is 19.8 mₑ. At the edge's own wavevector, the next band of its spin lies 0.68 eV higher. Among the states within 0.1 eV of the edge, that vertical distance falls to about 0.61 eV.", "Two bands of one spin meet at the valence top, to within 5 meV.", "The magnetic cell is twice as large as the crystal's primitive cell. That folds the bands, so the next band can be the same one, brought from another wavevector.", "The remaining notes are on the crystal's structure and ground state.", "The magnetic order is undecided, since the lowest states are too close to rank with confidence. The spins lie 7.8 Å or more apart and hardly couple, so they would be paramagnetic at all but the lowest temperatures."], "on_the_method": {"known_error": "We have no test on magnets or on bands as narrow as its electrons' and holes', whose masses depend strongly on the functional and the U, and whose real carriers often hop as small polarons."}}, "run_times": {"this_property": ["r²SCAN+U single point with band energies, 8 runs (30 atoms, 64 k-points, spin-polarised): from 75 s (bands at 30 k-points) to 3.5 min (bands at 160 k-points) on 16 vCPUs, summing to 19 min.", "BoltzTraP2, band interpolation and Boltzmann transport (30 atoms, 26 bands, 478 irreducible k-points): 6 s on 4 vCPUs (AMD EPYC).", "Together these used 5.0 vCPU-hours."]}}